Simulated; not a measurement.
{"formula": "CeB4", "space_group": "P4/mbm", "property": "electron–phonon coupling and superconductivity", "method": {"name": "An attempt at harmonic phonons and their coupling to the electrons by linear response in r²SCAN, without spin–orbit coupling, and then at the isotropic Eliashberg equations, with an assumed μ* of 0.13, the conventional value (arXiv:cond-mat/9604124), which we take at the phonons' root mean square energy", "program": "dft", "known_error": "In our tests on 39 superconductors it gave 0.3 to 5.5 times the measured transition temperature, and typically 1.3 times, on 20 its λ was typically 1.5 times the value inferred from experiment, and a few metals that hardly superconduct, or don't, got transitions of up to 12 K, but no crystal in those tests has f electrons among its bands."}, "notes": ["The DFT code relaxed the crystal again in r²SCAN, where its volume is the same. Linear response gave its harmonic phonons and their coupling to the electrons, on a mesh that stands for a supercell 13 Å wide. The electrons' smearing of 0.4 eV, with which the phonons were calculated, can hide a weak charge-density wave. For the sums over the Fermi surface, the phonons and their coupling were interpolated onto a much denser mesh.", "r²SCAN treats the f electrons of Ce as ordinary band electrons, which is wrong where they are nearly localised. Their repulsion, which is left out, makes them heavier, and can break pairs or bind them without phonons, so the real heat capacity and transition may be quite different. Spin–orbit coupling is left out, which may matter with Ce.", "The remaining notes are on the crystal's structure and ground state.", "r²SCAN leaves the 4f electron of trivalent Ce at the Fermi level, which can make an insulator a metal. A partly filled 4f shell has several states in r²SCAN, and a calculation can end in one that is up to 0.1 eV per atom above the lowest."], "caution": "Some of these results are doubtful; see the notes after them.", "values": {"electron_phonon_coupling_lambda": null, "superconducting_temperature_K": null}, "structure": {"cell": {"a": 7.178, "c": 4.076}, "sites": [["Ce", "4g", 0.1866, 0.6866, 0], ["B", "4e", 0, 0, 0.2021], ["B", "4h", 0.4116, 0.9116, 0.5], ["B", "8j", 0.0386, 0.1756, 0.5]], "relaxed_in": "r²SCAN", "starting_structure": "a measured one from the Crystallography Open Database"}, "ground_state": {"method": "r²SCAN", "program": "dft", "energy_above_hull_meV_per_atom": 0, "magnetic_order": "ferromagnetic", "kind_of_order_is_decided_in_this_method": false}, "notes_on_the_results": {"notes": ["No value is given. The ground state has moments, which a run in PBEsol didn't keep, and this calculation is of the crystal without them.", "The run's numbers follow all the same. They may be far off.", "Coupling: λ = 0.14, with 0.60 states per eV per atom at r²SCAN's Fermi level. The phonons that couple have a logarithmic mean of 46.6 meV and a root mean square of 64.9 meV, so λ⟨ω²⟩ = 607 meV². That product goes inversely as the mass of the atoms that move, so it weighs light atoms most, and compares the strength of scattering only between crystals of like masses. The highest phonon is 143.6 meV.", "Phonons under 63.7 meV give half of λ. By wavevector, the 47% of the zone that couples most strongly gives half. The three lowest of the 60 branches give 5%. By the atoms that move, Ce gives 0.04 and B gives 0.10.", "Transition: the isotropic Eliashberg equations give none down to 0.1 K with an assumed repulsion of μ* = 0.13, or even 0.10.", "The coupling makes the electrons 1 + λ = 1.14 times as heavy, and with that their heat capacity over the temperature is γ = 8.10 mJ/(mol K²) per formula unit. The bands alone give a plasma energy of E = 2.9 eV and a Fermi speed of v = 0.23 × 10⁶ m/s, in the mean over directions. With no isotropic transition, no gap, penetration depth or coherence length is given.", "With an eighth of the points on the mesh for the Fermi surface, λ comes out 2% higher. The full mesh's density of states is within 3% of the converged one. The phonons' own mesh wasn't refined. At q = (0.5, 0, 0) and q = (0.5, 0, 0.5) in the reciprocal axes of the cell that is given, where a distortion would double the primitive cell, the phonons are merely interpolated, so an instability there could be missed.", "The remaining notes are on the crystal's structure and ground state.", "The magnetic order is undecided, since the lowest states are too close to rank with confidence. DFT often gives a metal weak moments that the real one lacks, so this one's may not be real."]}, "run_times": {"this_property": ["r²SCAN single point, 2 runs (20 atoms): 8 s (48 k-points) and 30 s (400 k-points) on 4 vCPUs (Intel Xeon).", "r²SCAN relaxation (20 atoms, 180 k-points, 4 steps): 13 s on 16 vCPUs (Intel Xeon).", "r²SCAN DFPT electron–phonon coupling with its ground state, Boltzmann resistivity and Eliashberg equations (20 atoms, 216 k-points, 8-point q-mesh, 4,096-point fine k- and q-mesh): 2.1 h on 60 vCPUs (Intel Xeon).", "Together these used 128 vCPU-hours."]}}